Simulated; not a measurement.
{"formula": "Cu3NbSeS3", "space_group": "R3m", "property": "Seebeck coefficient against doping and temperature", "of": {"carriers": "electrons"}, "method": {"name": "Boltzmann equation at a constant relaxation time, on HSE06's bands with spin–orbit coupling, as our own script fitted them to its levels and r²SCAN's", "program": "The DFT code and BoltzTraP2 26.3.1", "known_error": "In our only tests with gaps over 1 eV in r²SCAN, on three oxides and TiCoSb, whose gaps reach 2.2 eV, it fell short of all 14 measured coefficients, typically by a third."}, "notes": ["BoltzTraP2 interpolated the bands from 173 k-points that symmetry leaves distinct, and misses further points near the edges by about 1 meV.", "Each mass is that of one parabolic band with as many electrons and the same conductivity or Seebeck coefficient.", "The values without an axis are for grains of all orientations side by side.", "While one sign of carrier conducts, the coefficient depends on how the relaxation time changes with energy, and not on its length. The second set of values has scattering in proportion to the density of states, which in doped crystals missed measurements by more, nearly always falling short, and sometimes had the wrong sign.", "The highest power factor is sought among the dopings of 10¹⁷ to 10²¹ per cm³ that give the coefficient the carriers' own sign, and leave the Fermi level within 0.5 eV of the gap.", "Doping only moves the Fermi level in the static crystal's bands, which is crude at 10²¹ per cm³. Phonon drag and polarons are left out, and whether the crystal can be so doped or so heated isn't calculated.", "The remaining notes are on the crystal's structure and ground state.", "r²SCAN puts Cu's and Ag's filled d levels too high, so such a compound's gap is typically 0.6 to 1.1 eV too narrow, and can close."], "structure": {"cell": {"a": 7.885, "c": 9.412}, "sites": [["Cu", "9b", 0.1637, 0.8363, 0], ["Nb", "3a", 0, 0, 0.1705], ["Se", "3a", 0, 0, 0.4296], ["S", "9b", 0.1743, 0.8257, 0.7528]], "relaxed_in": "r²SCAN", "starting_structure": "a calculated one from the Open Quantum Materials Database"}, "values": {"net_doping_per_cm3": [1e+18, 1e+19, 1e+20, 1e+21], "seebeck_coefficient_microvolt_per_K": {"300 K": [-612, -414, -222, -76], "600 K": [-700, -502, -306, -125], "900 K": [-744, -546, -348, -157]}, "seebeck_coefficient_with_scattering_by_density_of_states_microvolt_per_K": {"300 K": [-562, -365, -177, -47], "600 K": [-650, -452, -257, -84], "900 K": [-696, -498, -300, -112]}, "seebeck_coefficient_by_axis_microvolt_per_K": {"a": {"300 K": [-612, -414, -222, -76], "600 K": [-700, -502, -306, -124], "900 K": [-744, -546, -348, -156]}, "c": {"300 K": [-612, -414, -222, -77], "600 K": [-701, -503, -307, -126], "900 K": [-745, -547, -350, -158]}}, "conductivity_over_relaxation_time_1e18_per_ohm_m_s": {"300 K": [0.024, 0.24, 2.4, 22], "600 K": [0.022, 0.22, 2.2, 21], "900 K": [0.02, 0.2, 1.9, 18]}, "conductivity_over_relaxation_time_by_axis_1e18_per_ohm_m_s": {"a": {"300 K": [0.023, 0.23, 2.3, 21], "600 K": [0.022, 0.22, 2.1, 20], "900 K": [0.019, 0.19, 1.9, 17]}, "c": {"300 K": [0.026, 0.26, 2.6, 24], "600 K": [0.024, 0.24, 2.4, 22], "900 K": [0.021, 0.21, 2.1, 19]}}, "fermi_level_above_the_conduction_band_bottom_eV": {"300 K": [-0.12, -0.06, 0.01, 0.13], "600 K": [-0.3, -0.18, -0.05, 0.11], "900 K": [-0.5, -0.32, -0.14, 0.08]}, "conductivity_mass_in_electron_masses": {"300 K": [1.2, 1.2, 1.2, 1.3], "600 K": [1.3, 1.3, 1.3, 1.4], "900 K": [1.4, 1.4, 1.4, 1.6]}, "seebeck_mass_in_electron_masses": {"300 K": [2.5, 2.5, 2.5, 2.6], "600 K": [2.5, 2.5, 2.5, 2.4], "900 K": [2.3, 2.3, 2.3, 2.2]}, "highest_power_factor_over_relaxation_time_1e10_W_per_m_K2_s": {"300 K": 14, "600 K": 34, "900 K": 44}, "doping_at_that_power_factor_per_cm3": {"300 K": 4e+20, "600 K": 6e+20, "900 K": 8e+20}, "seebeck_coefficient_at_that_power_factor_microvolt_per_K": {"300 K": -131, "600 K": -159, "900 K": -179}, "gap_of_these_bands_eV": 2.44}, "ground_state": {"method": "r²SCAN", "program": "dft", "energy_above_hull_meV_per_atom": 0, "magnetic_order": "none"}, "notes_on_the_results": {"notes": ["The bands are r²SCAN's, corrected by a fit to HSE06's own levels at 50 k-points. Near the edges the fit misses a point that is left out of it by about 12 meV, on average.", "The bands have a gap of 2.44 eV, against a gap of 1.72 eV in r²SCAN with spin–orbit coupling.", "Within 0.3 eV of their bottom, the conduction bands have minima at the zone-boundary point k = (0.5, 0, 0.5) (3 valleys). Here k is in the reciprocal axes of the conventional cell. Valleys with a barrier of under 15 meV between them count as one."]}, "run_times": {"this_property": ["r²SCAN+SOC single point with band energies, 4 runs (8 atoms, 54 k-points): from 14 s (bands at 35 k-points) to 21 s (bands at 76 k-points) on 16 vCPUs, summing to 70 s.", "r²SCAN+SOC single point with band energies, 2 runs (8 atoms, 54 k-points, bands at 6 k-points): 27 to 89 s each on 4 vCPUs (Intel Xeon).", "Gaussian-process model of a hybrid's correction to the bands, 4 runs: 1 to 3 s each on 4 vCPUs (AMD EPYC), summing to 8 s.", "HSE06+SOC single point with band energies, 3 runs (8 atoms, 3×3×3 k-mesh, light settings): from 3.1 min (bands at 18 k-points) to 5.8 min (bands at 13 k-points) on 16 vCPUs, summing to 13 min.", "BoltzTraP2, band interpolation and Boltzmann transport (8 atoms, 18 bands, 173 irreducible k-points): 8 s on 4 vCPUs (AMD EPYC).", "BoltzTraP2, band interpolation and search for valleys (8 atoms, 18 bands, 173 irreducible k-points): 4 s on 4 vCPUs (AMD EPYC).", "Together these used 3.9 vCPU-hours."]}}